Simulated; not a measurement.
{"formula": "Ba3AgTe2O9", "space_group": "P-3m1", "property": "Bader charges", "method": {"name": "r²SCAN, with Bader's analysis of the density", "program": "our DFT code", "known_error": "In our tests on over 100 crystals, our DFT code's and VASP's mean charges of an element differed by 0.01 e in the median, and by about 0.3 e at most, in perchlorates, where our DFT code's match a calculation with all the electrons."}, "notes": ["A Bader charge is not an oxidation state: in a salt it's usually smaller, and in an alloy it also counts how the atoms share the space.", "Our own script averages the atoms' charges, and gives any maximum of the density on a bond between two like atoms of a non-metal or metalloid to those atoms.", "Electrons between the atoms, as in an electride, count as an atom's unless the density has a maximum there.", "The values leave out spin–orbit coupling."], "structure": {"cell": {"a": 5.954, "c": 7.386}, "sites": [["Ag", "1a", 0, 0, 0], ["Ba", "1b", 0, 0, 0.5], ["Ba", "2d", "1/3", "2/3", 0.1589], ["Te", "2d", "1/3", "2/3", 0.6676], ["O", "3f", 0.5, 0, 0.5], ["O", "6i", 0.1783, 0.8217, 0.8085]], "relaxed_in": "r²SCAN", "starting_structure": "a calculated one from the Alexandria database"}, "values": {"mean_charges_e": {"Ag": 0.81, "Ba": 1.62, "Te": 2.96, "O": -1.29}, "mean_basin_volumes_Å3": {"Ag": 15.3, "Ba": 23.2, "Te": 10.1, "O": 13.5}}, "ground_state": {"method": "r²SCAN", "program": "our DFT code", "energy_above_hull_meV_per_atom": 59, "magnetic_order": "none"}, "run_times": {"this_property": ["Our DFT code, r²SCAN single point with Bader charges (15 atoms, 525 k-points): 13 s on 16 vCPUs (AMD EPYC)."]}}